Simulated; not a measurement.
{"material": "amorphous SiO₂/largely crystalline HfO₂ with an oxide layer of 50% In and 50% Nd", "family": "dipole layers between amorphous silica and largely crystalline hafnia", "design": {"dopant": "Nd", "codopant": "In", "share": 50}, "added_cations_1e14_per_cm2": {"In": 3.63, "Nd": 3.63}, "method": "Learned potentials made this structure. NEP89 quenched the two films, and PET-MAD relaxed them, and then, with every mass set to 25 u, melted the middle of the stack at 5000 K, held it at 3200 K for 4.5 ps, cooled it to 1400 K in 9 ps and then to 100 K, and relaxed it. r²SCAN in our DFT code at 500 eV (PAW, Γ point, dipole correction) then relaxed it for up to 12 steps, towards 0.12 eV/Å. Atoms tagged 0 stayed where the potentials put them, and those tagged 2 moved as one body. The undoped stacks' and crystalline oxides' values were calculated beforehand in our DFT code, with the same PAW files. A threshold shift is the vacuum step of a blank, which is the same stack with a layer of HfO₂, less this stack's. The learned potential is poor for open 4f shells, so it melted La in place of Nd, and only the DFT relaxation tells the two apart. There Nd is trivalent, with its 4f electrons held in the core, so their levels are left out of the gap.", "check_against_measurements": "This method missed its check: for six elements, differences between mean shifts were 0.32 V off, where 0.25 was allowed and predicting no change gives 0.44. That supports a large change's direction, and not its size. The other quantities are unchecked. No measured shift was compared for In. No measured shift was compared for Nd.", "limits": "There is no silicon channel, gate metal or fixed charge, and the layer was put at the interface by hand. The potentials have no explicit long-range electrostatics. PET-MAD's energies favour large dipoles more than r²SCAN's do, so it probably exaggerates differences between layers. The slab's free faces can set its gap. The melt's height is fixed by an assumed volume for each oxide, which the added thickness mostly repeats.", "note": "This is one small glass. Its step scatters from glass to glass by 0.6 to 1.2 V, depending on the layer, so only the mean of many is a prediction. A state's shares are as our DFT code divides it among the atoms, and another division would give other shares.", "caution": "Some of these results are doubtful; see the notes after them.", "zero_of_the_shifts": "The blank only adds HfO₂ to HfO₂, which should shift nothing, yet its vacuum step lies 0.26 ± 0.05 V from that of the stack with no layer, for an unknown cause. So the zero of these shifts is unsure by about that much, and those from the blank were mostly more negative than the measured ones.", "threshold_shift_of_all_cells_V": {"mean": -0.443, "standard_error": 0.072, "cells": 127, "mean_from_the_stack_with_no_layer": -0.181}, "r2SCAN": {"vacuum_step_hafnia_less_silica_eV": -0.702, "slab_gap_eV": 3.559, "highest_filled_state_shares": {"Si": 0.0, "O": 0.96, "Hf": 0.04, "Nd": 0.0, "In": 0.0}, "lowest_empty_state_shares": {"Si": 0.04, "O": 0.57, "Hf": 0.04, "Nd": 0.07, "In": 0.28}, "threshold_shift_V": -0.702, "largest_force_left_eV_per_angstrom": 0.057, "dopants": {"In": {"effective_coordination_number": 4.8, "oxygen_bond_angstrom": 2.124, "share_of_its_oxygens_on_Si": 0.37, "share_of_its_oxygens_on_Hf": 0.58}, "Nd": {"effective_coordination_number": 4.87, "oxygen_bond_angstrom": 2.364, "share_of_its_oxygens_on_Si": 0.5, "share_of_its_oxygens_on_Hf": 0.31}}, "Si_O_Si_bridges": 42, "oxygens_on_one_Si": 12, "O_O_bonds": 0}, "structure_from_the_learned_potentials": {"cell_angstrom": [10.5, 10.5, 29.0], "elements": "Si O Si O O Si Si O Si O O O O Si O Si O O O O Si O Si O O Si Si Si O O O O Si O O Si O O O Si O O O Si O Si O O O O O O O Si Si O O O O O O O Si Si Si O Si O O Si O O O Hf O O O Hf Hf O Hf O O O O O O O O O O Hf O O O Hf O O O Hf O O O O O Hf O O O Hf O Hf O Hf Hf O Hf O O O O O Hf Hf O Hf Hf O O O Hf O Hf Hf O O Hf O O O Hf O Hf Hf O Nd O Nd O O O O In O O O O In O Nd In In O Nd", "tags": "00001100011011111111101000011110101011010100110101001100111000000000110012211121221212212221111111212211222122122122121112221111221221122122211111111111111111111111", "positions_angstrom": [[4.75, 7.036, 8.737], [2.42, 5.132, 5.991], [0.911, 1.338, 6.256], [9.968, 1.146, 5.487], [8.055, 9.807, 11.307], [7.186, 5.509, 9.339], [4.015, 5.354, 6.369], [6.361, 6.863, 8.947], [9.177, 10.267, 5.92], [10.148, 8.257, 9.86], [6.926, 5.993, 17.913], [8.077, 5.046, 8.09], [6.337, 1.541, 15.459], [3.109, 10.166, 9.88], [8.086, 1.776, 12.355], [9.421, 8.811, 11.283], [3.414, 4.597, 10.273], [1.575, 4.01, 13.316], [4.327, 0.554, 9.191], [2.206, 8.9, 9.259], [1.978, 4.686, 9.534], [4.184, 5.686, 7.978], [4.238, 8.087, 11.653], [8.884, 2.545, 8.202], [4.571, 6.675, 5.581], [6.017, 2.934, 6.344], [1.333, 4.062, 6.585], [7.182, 0.69, 11.497], [3.155, 7.607, 12.771], [5.435, 5.363, 15.151], [1.908, 0.702, 10.278], [9.097, 10.41, 7.56], [9.336, 9.058, 16.084], [2.568, 8.235, 5.6], [3.722, 9.603, 11.275], [8.727, 3.839, 7.229], [9.034, 7.609, 12.227], [6.881, 1.164, 9.961], [7.56, 3.459, 6.139], [1.786, 2.991, 12.088], [10.188, 4.301, 6.592], [3.115, 2.054, 12.245], [1.618, 2.688, 5.75], [0.97, 7.788, 8.953], [1.379, 6.222, 9.314], [0.517, 0.655, 11.072], [4.386, 8.223, 7.677], [5.951, 4.528, 9.596], [6.209, 0.022, 7.596], [9.808, 0.918, 10.023], [0.701, 8.116, 7.418], [10.209, 9.089, 5.4], [1.175, 3.822, 10.731], [4.942, 4.472, 10.839], [6.171, 10.5, 5.966], [0.667, 1.459, 7.856], [8.049, 5.525, 10.708], [5.258, 2.959, 11.286], [4.147, 7.289, 10.201], [5.818, 1.536, 5.505], [7.659, 10.104, 5.39], [1.819, 3.884, 8.106], [4.148, 8.184, 6.054], [5.887, 1.155, 8.706], [1.2, 8.951, 6.114], [4.926, 4.071, 5.952], [9.696, 1.158, 8.446], [5.078, 9.391, 5.465], [0.573, 1.862, 12.172], [4.755, 2.095, 12.528], [1.77, 10.483, 6.126], [5.759, 2.565, 7.915], [1.656, 5.683, 17.928], [4.396, 2.337, 23.186], [0.395, 9.341, 21.597], [6.874, 4.104, 19.823], [9.622, 2.942, 14.439], [0.565, 9.126, 19.386], [7.062, 7.587, 22.083], [9.379, 5.768, 17.915], [4.398, 5.836, 23.184], [3.252, 0.588, 23.607], [6.684, 0.582, 20.044], [5.695, 7.586, 23.555], [5.732, 8.173, 12.237], [0.398, 5.839, 21.597], [5.646, 9.34, 21.599], [4.32, 5.659, 17.755], [0.443, 4.087, 23.552], [8.172, 2.337, 21.794], [8.174, 5.837, 21.792], [3.062, 4.155, 18.184], [4.839, 2.906, 13.91], [4.154, 0.66, 19.568], [4.363, 4.068, 19.733], [5.503, 5.889, 19.395], [3.144, 3.945, 15.985], [9.855, 2.714, 17.661], [8.502, 4.087, 23.605], [0.27, 5.798, 19.449], [5.643, 2.338, 21.598], [3.254, 7.588, 23.606], [2.429, 0.754, 15.776], [4.423, 7.756, 19.191], [0.392, 2.336, 21.594], [9.647, 2.336, 23.182], [3.251, 4.088, 23.61], [2.882, 7.531, 15.6], [5.693, 4.086, 23.555], [9.65, 9.336, 23.185], [6.838, 7.556, 19.981], [9.647, 5.836, 23.182], [0.446, 0.588, 23.554], [8.252, 3.998, 18.208], [1.811, 4.087, 22.081], [2.924, 9.338, 21.795], [3.135, 0.6, 17.727], [5.646, 5.837, 21.598], [1.963, 2.332, 17.996], [5.739, 0.76, 12.373], [1.652, 4.073, 19.895], [8.504, 0.589, 23.609], [4.398, 9.338, 23.184], [7.061, 0.587, 22.084], [9.797, 9.066, 17.68], [5.514, 9.438, 19.491], [6.814, 0.492, 17.114], [1.006, 0.57, 19.827], [2.921, 2.338, 21.796], [2.925, 5.836, 21.795], [5.558, 2.316, 19.521], [5.694, 0.589, 23.556], [1.81, 0.587, 22.08], [8.217, 7.544, 18.381], [9.653, 7.59, 19.761], [8.173, 9.338, 21.801], [1.812, 7.587, 22.081], [1.65, 7.521, 19.917], [8.504, 7.584, 23.609], [0.445, 7.589, 23.553], [7.06, 4.087, 22.081], [9.609, 4.067, 19.81], [5.291, 3.405, 15.804], [0.407, 2.506, 19.403], [7.124, 9.269, 18.145], [2.157, 9.266, 14.429], [4.601, 2.531, 17.598], [1.103, 2.714, 15.711], [2.129, 9.36, 17.996], [0.15, 9.793, 11.874], [7.307, 3.914, 16.304], [5.19, 5.468, 12.075], [7.114, 6.702, 12.254], [8.413, 10.437, 15.834], [0.038, 9.063, 15.056], [7.168, 2.114, 18.169], [8.311, 7.751, 16.129], [8.111, 1.631, 14.467], [4.961, 10.239, 17.36], [3.488, 5.681, 14.103], [2.972, 7.37, 17.686], [7.389, 5.894, 15.635], [8.023, 5.45, 13.684], [9.322, 4.102, 12.443]]}, "structure_after_r2SCAN": {"cell_angstrom": [10.5, 10.5, 29.0], "elements": "Si O Si O O Si Si O Si O O O O Si O Si O O O O Si O Si O O Si Si Si O O O O Si O O Si O O O Si O O O Si O Si O O O O O O O Si Si O O O O O O O Si Si Si O Si O O Si O O O Hf O O O Hf Hf O Hf O O O O O O O O O O Hf O O O Hf O O O Hf O O O O O Hf O O O Hf O Hf O Hf Hf O Hf O O O O O Hf Hf O Hf Hf O O O Hf O Hf Hf O O Hf O O O Hf O Hf Hf O Nd O Nd O O O O In O O O O In O Nd In In O Nd", "tags": "00001100011011111111101000011110101011010100110101001100111000000000110012211121221212212221111111212211222122122122121112221111221221122122211111111111111111111111", "positions_angstrom": [[4.75, 7.036, 8.737], [2.42, 5.132, 5.991], [0.911, 1.338, 6.256], [9.968, 1.146, 5.487], [8.073, 9.744, 11.223], [7.172, 5.498, 9.323], [4.015, 5.354, 6.369], [6.361, 6.863, 8.947], [9.177, 10.267, 5.92], [10.152, 8.23, 9.844], [7.006, 5.416, 17.614], [8.077, 5.046, 8.09], [6.291, 1.097, 15.186], [3.134, 10.084, 9.891], [8.05, 1.716, 12.33], [9.417, 8.753, 11.268], [3.382, 4.517, 10.269], [1.764, 3.862, 13.238], [4.356, 0.502, 9.236], [2.249, 8.827, 9.234], [1.953, 4.683, 9.525], [4.184, 5.686, 7.978], [4.246, 7.963, 11.654], [8.884, 2.545, 8.202], [4.571, 6.675, 5.581], [6.017, 2.934, 6.344], [1.333, 4.062, 6.585], [7.221, 0.625, 11.419], [3.177, 7.381, 12.721], [5.507, 4.912, 15.047], [1.888, 0.584, 10.206], [9.097, 10.41, 7.56], [9.345, 8.63, 15.837], [2.568, 8.235, 5.6], [3.692, 9.478, 11.295], [8.727, 3.839, 7.229], [9.026, 7.554, 12.206], [6.973, 1.139, 9.88], [7.56, 3.459, 6.139], [1.838, 2.911, 11.959], [10.188, 4.301, 6.592], [3.133, 1.93, 11.973], [1.618, 2.688, 5.75], [0.97, 7.788, 8.953], [1.376, 6.213, 9.297], [0.525, 0.569, 11.035], [4.386, 8.223, 7.677], [5.916, 4.536, 9.528], [6.209, 0.022, 7.596], [9.807, 0.91, 10.019], [0.701, 8.116, 7.418], [10.209, 9.089, 5.4], [1.115, 3.805, 10.688], [4.934, 4.38, 10.773], [6.171, 10.5, 5.966], [0.667, 1.459, 7.856], [8.052, 5.436, 10.668], [5.278, 2.841, 11.094], [4.137, 7.2, 10.195], [5.818, 1.536, 5.505], [7.659, 10.104, 5.39], [1.819, 3.884, 8.106], [4.148, 8.184, 6.054], [5.887, 1.155, 8.706], [1.2, 8.951, 6.114], [4.926, 4.071, 5.952], [9.696, 1.158, 8.446], [5.078, 9.391, 5.465], [0.61, 1.809, 12.09], [4.755, 1.911, 12.284], [1.77, 10.483, 6.126], [5.759, 2.565, 7.915], [1.698, 5.118, 17.662], [4.479, 1.775, 22.883], [0.479, 8.779, 21.295], [6.955, 3.541, 19.519], [9.801, 2.752, 14.253], [0.62, 8.594, 19.086], [7.145, 7.025, 21.78], [9.435, 5.234, 17.615], [4.482, 5.274, 22.882], [3.336, 0.026, 23.305], [6.768, 0.035, 19.731], [5.778, 7.024, 23.252], [5.747, 8.032, 12.218], [0.481, 5.277, 21.294], [5.729, 8.778, 21.296], [4.378, 5.116, 17.554], [0.526, 3.525, 23.249], [8.255, 1.775, 21.491], [8.257, 5.276, 21.489], [3.125, 3.615, 17.988], [4.82, 2.658, 13.689], [4.218, 0.113, 19.293], [4.437, 3.512, 19.516], [5.602, 5.33, 19.131], [3.205, 3.497, 15.763], [9.93, 2.181, 17.331], [8.585, 3.526, 23.302], [0.315, 5.254, 19.151], [5.726, 1.776, 21.296], [3.337, 7.026, 23.304], [2.478, 0.309, 15.517], [4.505, 7.202, 18.983], [0.476, 1.774, 21.292], [9.731, 1.774, 22.879], [3.335, 3.526, 23.307], [2.969, 7.011, 15.472], [5.777, 3.524, 23.252], [9.734, 8.774, 22.883], [6.936, 6.983, 19.681], [9.73, 5.274, 22.88], [0.529, 0.026, 23.252], [8.336, 3.44, 17.915], [1.894, 3.526, 21.779], [3.007, 8.776, 21.492], [3.16, 0.093, 17.483], [5.73, 5.275, 21.295], [2.002, 1.83, 17.71], [5.726, 0.596, 12.145], [1.699, 3.517, 19.621], [8.588, 0.027, 23.307], [4.481, 8.776, 22.881], [7.144, 0.026, 21.781], [9.82, 8.605, 17.436], [5.558, 8.909, 19.194], [6.799, -0.056, 16.77], [1.109, 0.03, 19.51], [3.004, 1.776, 21.494], [3.008, 5.274, 21.492], [5.635, 1.771, 19.234], [5.777, 0.027, 23.254], [1.894, 0.025, 21.777], [8.274, 7.03, 18.09], [9.725, 7.049, 19.457], [8.256, 8.776, 21.499], [1.896, 7.025, 21.778], [1.722, 6.976, 19.586], [8.587, 7.023, 23.306], [0.528, 7.027, 23.251], [7.143, 3.525, 21.778], [9.657, 3.503, 19.501], [5.264, 2.962, 15.588], [0.466, 1.952, 19.099], [7.115, 8.718, 17.832], [2.182, 8.779, 14.395], [4.608, 2.021, 17.37], [1.235, 2.306, 15.455], [2.167, 8.835, 17.686], [0.145, 9.732, 11.857], [7.466, 3.346, 15.917], [5.193, 5.305, 12.054], [7.168, 6.584, 12.236], [8.453, 10.021, 15.596], [0.055, 8.571, 14.829], [7.202, 1.576, 17.822], [8.337, 7.311, 15.878], [8.166, 1.655, 14.566], [4.942, 9.7, 17.046], [3.582, 5.35, 13.982], [3.018, 6.828, 17.531], [7.475, 5.411, 15.425], [8.081, 5.168, 13.476], [9.305, 3.78, 12.234]]}, "notes_on_the_results": {"known_limit": "Where our DFT code holds a lanthanide's 4f shell in the core, it uses pslibrary's PAW files with an added f projector. That projector was set by agreement with VASP, so a repeat in VASP isn't wholly independent. "}, "run_times": ["melt and quench of 2 cells with the learned potential PET-MAD, 64 runs (164 atoms): 2,757 to 4,960 s each on 4 vCPUs (AMD EPYC, Intel Xeon).", "r²SCAN relaxation in our DFT code, 127 runs (164 atoms): 118 to 1,465 s each on 16 vCPUs (AMD EPYC, Intel Xeon).", "HSE06 single point in our DFT code, 4 runs (164 atoms): 840 to 1,235 s each on 16 vCPUs (Intel Xeon)."]}